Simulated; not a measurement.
{"formula": "Ca2Ni7AlP3", "space_group": "I-4m2", "property": "electric field gradients and quadrupole couplings", "method": {"name": "r²SCAN", "program": "our DFT code", "known_error": "In our tests on 74 crystals, 83 quadrupole couplings of various elements lay typically 10% from the measured ones, and within 25% four times in five, though small ones can be far off."}, "notes": ["The gradients are for atoms at rest. Vzz is the tensor's principal value of largest size. A coupling is the size of eQVzz/h, for the isotope's tabulated quadrupole moment Q (Stone, IAEA, INDC(NDS)-0833, 2021). A site's number counts its element's sites in the structure's order.", "The gradient at Ni1, Ni2, Ni3 and Ni4 is less sure than the known error says. In our repeats of gradients over 0.3 × 10²¹ V/m² that passed our other checks, our DFT code's and VASP's sizes differed by over a quarter at 17 of 48 sites of Ni and 12 of 44 of Ir, against 4% of all others."], "caution": "Some of these results are doubtful; see the notes after them.", "values": {"sites": {"Ca": {"Vzz_1e21_V_per_m2": 1.14, "asymmetry": 0.11, "isotope": "43Ca", "quadrupole_coupling_size_MHz": 1.13, "highest_NQR_line_MHz": 0.242}, "Ni1": {"Vzz_1e21_V_per_m2": 0.39, "asymmetry": 0.0, "isotope": "61Ni", "quadrupole_coupling_size_MHz": 1.53, "highest_NQR_line_MHz": 0.766}, "Ni2": {"Vzz_1e21_V_per_m2": -2.14, "asymmetry": 0.87, "isotope": "61Ni", "quadrupole_coupling_size_MHz": 8.39, "highest_NQR_line_MHz": 4.7}, "Ni3": {"Vzz_1e21_V_per_m2": -0.71, "asymmetry": 0.14, "isotope": "61Ni", "quadrupole_coupling_size_MHz": 2.79, "highest_NQR_line_MHz": 1.4}, "Ni4": {"Vzz_1e21_V_per_m2": 1.16, "asymmetry": 0.23, "isotope": "61Ni", "quadrupole_coupling_size_MHz": 4.53, "highest_NQR_line_MHz": 2.28}, "Al": {"Vzz_1e21_V_per_m2": 0.02}, "P1": {"Vzz_1e21_V_per_m2": 2.67, "asymmetry": 0.0}, "P2": {"Vzz_1e21_V_per_m2": 0.63, "asymmetry": 0.74}}}, "structure": {"cell": {"a": 3.869, "c": 23.784}, "sites": [["Ca", "4e", 0, 0, 0.3395], ["Ni", "2a", 0, 0, 0], ["Ni", "4e", 0, 0, 0.2082], ["Ni", "4f", 0, 0.5, 0.0639], ["Ni", "4f", 0, 0.5, 0.5645], ["Al", "2b", 0, 0, 0.5], ["P", "2c", 0, 0.5, 0.25], ["P", "4e", 0, 0, 0.1141]], "relaxed_in": "r²SCAN", "starting_structure": "a calculated one, made by putting other elements into a structure from the Materials Project or the Crystallography Open Database and relaxing it with the learned potential PET-OMat"}, "ground_state": {"method": "r²SCAN", "program": "our DFT code", "energy_above_hull_meV_per_atom": 12, "magnetic_order": "none"}, "notes_on_the_results": {"notes": ["At Al, a coarser mesh of k-points changes the gradient by 97%.", "By Löwdin's projections, Al's p orbital along the axis of Vzz holds 0.87 electrons, and the two across it 0.89 each on average. These counts move charge from anions to cations, so they compare only between sites with like neighbours, and to about 0.03 electron. In our tests an imbalance of under 0.2 electron followed the gradient poorly.", "At Ca, Ni1, Ni2, Ni3, Ni4, P1 and P2, a coarser mesh of k-points may change the gradient by up to a quarter, or by 0.04 × 10²¹ V/m² where it is small.", "At Al the asymmetry comes out as 0.00, with Vzz along c, and 27Al's coupling and highest NQR line as 0.071 and 0.021 MHz. Only Vzz is given as a value, and it shows only that the gradient is near zero, since in a metal so small a one may be mostly the k-mesh's noise.", "Where the asymmetry is near 1, Vzz's sign and axis say little."]}, "run_times": {"this_property": ["Our DFT code, r²SCAN single point with electric field gradients (13 atoms, 1,152 k-points): 28 s on 16 vCPUs (AMD EPYC).", "Our DFT code, r²SCAN single point with electric field gradients (13 atoms, 675 k-points): 68 s on 4 vCPUs (AMD EPYC).", "Our DFT code, r²SCAN single point (13 atoms, 675 k-points): 77 s on 4 vCPUs (AMD EPYC).", "Together these used 17 vCPU-minutes."]}}